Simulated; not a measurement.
{"formula": "CsRbPuBr6", "space_group": "P-31c", "property": "effective masses", "method": {"name": "r²SCAN+rVV10 without spin–orbit coupling or phonons, as the bare bands' conductivity masses, averaged over each edge's carriers at 300 K", "program": "The DFT code and BoltzTraP2 26.3.1"}, "notes": ["A carrier's mass is the harmonic mean over directions.", "The distance to the next band is the least at one k-point, among the states within 0.1 eV of the edge.", "The masses are averaged over magnetic domains.", "A density-of-states mass is that of one band with both spins which would hold as many carriers.", "The moments are held in their order, which a real crystal may have lost at 300 K. Another order, even of nearly the same energy, can halve or double a heavy mass.", "Values are capped at 50 mₑ. A heavier mass is only rough, and the interpolation's noise can make it far too light.", "In reality an actinide's 5f bands are much changed by spin–orbit coupling and by correlation, which are left out, so the figures for any edge that is made of them are only a rough guide.", "Coordinates of k are in the reciprocal axes of the conventional cell.", "The remaining notes are on the crystal's structure and ground state.", "A partly filled 5f shell has several states in r²SCAN, and a calculation can end in one that is up to 0.1 eV per atom above the lowest, with another gap and another ranking of the magnetic orders.", "r²SCAN puts the filled 5f levels of plutonium too high and the empty ones too low, so the real gap may be much wider than r²SCAN's, as it was by 1.5 to 2 eV in our tests of three dioxides.", "r²SCAN+rVV10 can choose the wrong magnetic order, or give one to a crystal that really has none."], "caution": "Some of these results are doubtful; see the notes after them.", "structure": {"cell": {"a": 8.447, "c": 12.544}, "sites": [["Cs", "2b", 0, 0, 0], ["Rb", "2c", "1/3", "2/3", 0.25], ["Pu", "2d", "2/3", "1/3", 0.25], ["Br", "12i", 0.0595, 0.4027, 0.6252]], "relaxed_in": "r²SCAN+rVV10", "starting_structure": "a calculated one from the Alexandria database"}, "values": {"electron_mass_mₑ": "over 50", "electron_masses_by_direction_mₑ": {"in the ab plane": "over 50", "along c": "over 50"}, "electron_density_of_states_mass_mₑ": 14, "effective_density_of_conduction_states_at_300_K_per_cm3": 1.4e+21, "conduction_bottom_at": "near k = (0.43, −0.22, 0.34)", "distance_to_the_next_conduction_band_of_its_spin_eV": 0.0, "distance_to_the_conduction_bottom_of_the_other_spin_eV": 1.12, "hole_mass_mₑ": 3.8, "hole_masses_by_direction_mₑ": {"in the ab plane": 7.6, "along c": 1.9}, "hole_density_of_states_mass_mₑ": 5.0, "effective_density_of_valence_states_at_300_K_per_cm3": 2.8e+20, "valence_top_at": "Γ", "distance_to_the_next_valence_band_of_its_spin_eV": 0.02, "distance_to_the_valence_top_of_the_other_spin_eV": 0.31}, "ground_state": {"method": "r²SCAN+rVV10", "program": "dft", "energy_above_hull_meV_per_atom": 77, "magnetic_order": "ferromagnetic", "kind_of_order_is_decided_in_this_method": false}, "notes_on_the_results": {"notes": ["The conduction band comes within 0.02 eV of its bottom at Γ too.", "Electrons, whose edge lies at a point near k = (0.43, −0.22, 0.34): 100 mₑ in the ab plane and 110 along c, with a harmonic mean of 100. Their band comes within 0.02 eV of that edge at Γ, where the gap counts as direct. Their density-of-states mass, that of one band with both spins which would hold as many carriers as all their valleys do, is 14.4 mₑ. At the edge's own wavevector, the next band of its spin lies 0.02 eV higher. Among the states within 0.1 eV of the edge, that vertical distance falls to zero. The other spin's edge lies about 1.12 eV higher.", "The gap of these bands, 1.03 eV, is well under HSE06's, 2.20, so their edges may be other states than the real ones, or have other shapes.", "The remaining notes are on the crystal's structure and ground state.", "The ground state's moments on plutonium are the spins alone, without the orbital moments that spin–orbit coupling brings. The real moments on plutonium, and their order, may be quite different, or they may vanish.", "The magnetic order is undecided, since the lowest states are too close to rank with confidence.", "A distortion to a lower symmetry strains the crystal by up to 1.1% and shifts atoms by up to 0.04 Å, which is averaged out in the structure that is given."], "on_the_method": {"known_error": "We have no test on magnets or on bands as narrow as its electrons' and holes', whose masses depend strongly on the functional, and whose real carriers often hop as small polarons."}}, "run_times": {"this_property": ["r²SCAN+rVV10 single point with band energies, 6 runs (18 atoms, 63 k-points, spin-polarised): from 98 s (bands at 1 k-point) to 17 min (bands at 267 k-points) on 16 vCPUs (Intel Xeon), summing to 40 min.", "BoltzTraP2, band interpolation and Boltzmann transport (18 atoms, 19 bands, 436 irreducible k-points): 6 s on 4 vCPUs (Intel Xeon).", "Together these used 11 vCPU-hours."]}}